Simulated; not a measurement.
{"material": "amorphous SiO₂/largely crystalline HfO₂ with an oxide layer of 50% Ag and 50% Sr, at 10.9×10¹⁴ cations/cm²", "family": "thinner and thicker dipole layers between amorphous silica and largely crystalline hafnia", "design": {"dopant": "Ag", "codopant": "Sr", "share": 50, "cations": 12}, "added_cations_1e14_per_cm2": {"Ag": 5.44, "Sr": 5.44}, "method": "Learned potentials made this structure. NEP89 quenched the two films, and PET-MAD relaxed them, and then, with every mass set to 25 u, melted the middle of the stack at 5000 K, held it at 3200 K for 4.5 ps, cooled it to 1400 K in 9 ps and then to 100 K, and relaxed it. r²SCAN at 500 eV (PAW, Γ point, dipole correction) then relaxed it for up to 12 steps, towards 0.12 eV/Å. Atoms tagged 0 stayed where the potentials put them, and those tagged 2 moved as one body. The undoped stacks' and crystalline oxides' values were calculated beforehand in the DFT code, with the same PAW files. A threshold shift is the vacuum step of a blank, which is the same stack with a layer of HfO₂, less this stack's. The blank's layer has as many cations as this one. What HSE06 adds to the blank is taken from a blank with eight. No cell was tested for whether bonds still join the silica to the hafnia.", "check_against_measurements": "At this dose the method failed its check. With La, Al and Y, mean shifts from the blank were 0.37 V off, where predicting no shift gives 0.29, though the three came out in the measured order. From the stack with no layer, which wasn't the check's zero, they were 0.20 V off. The measured values were interpolated or scaled from other doses, and the other elements and quantities are unchecked at this one. No measured shift was compared for Ag. Measured with Sr alone, in other stacks: the most negative of five caps of unknown dose (Kirsch et al., Applied Physics Letters, 2008), whose shifts were 0.25 to 0.6 V in size (Sivasubramani et al., VLSI Symposium 2007).", "limits": "There is no silicon channel, gate metal or fixed charge, and the layer was put at the interface by hand. The potentials have no explicit long-range electrostatics. PET-MAD's energies favour large dipoles more than r²SCAN's do, so it probably exaggerates differences between layers. The slab's free faces can set its gap. The melt's height is fixed by an assumed volume for each oxide, which the added thickness mostly repeats.", "note": "This is one small glass. Its step scatters from glass to glass by 0.6 to 1.2 V, depending on the layer, so only the mean of many is a prediction. A state's shares are as the DFT code divides it among the atoms, and another division would give other shares.", "zero_of_the_shifts": "The blank only adds HfO₂ to HfO₂, which should shift nothing, yet its vacuum step lies 0.41 ± 0.05 V from that of the stack with no layer, for an unknown cause. So the zero of these shifts is unsure by about that much, and those from the blank were mostly more negative than the measured ones.", "threshold_shift_of_all_cells_V": {"mean": -1.502, "standard_error": 0.084, "cells": 121, "mean_from_the_stack_with_no_layer": -1.075}, "r2SCAN": {"vacuum_step_hafnia_less_silica_eV": 0.938, "slab_gap_eV": 2.033, "highest_filled_state_shares": {"O": 0.45, "Si": 0.01, "Hf": 0.02, "Ag": 0.51, "Sr": 0.01}, "lowest_empty_state_shares": {"O": 0.57, "Si": 0.15, "Hf": 0.0, "Ag": 0.24, "Sr": 0.04}, "threshold_shift_V": -2.93, "largest_force_left_eV_per_angstrom": 0.111, "dopants": {"Ag": {"effective_coordination_number": 2.54, "oxygen_bond_angstrom": 2.21, "share_of_its_oxygens_on_Si": 0.8, "share_of_its_oxygens_on_Hf": 0.33}, "Sr": {"effective_coordination_number": 5.01, "oxygen_bond_angstrom": 2.522, "share_of_its_oxygens_on_Si": 0.64, "share_of_its_oxygens_on_Hf": 0.4}}, "Si_O_Si_bridges": 42, "oxygens_on_one_Si": 13, "O_O_bonds": 0}, "structure_from_the_learned_potentials": {"cell_angstrom": [10.5, 10.5, 31.0], "elements": "O O Si O Si Si Si O O O O Si O O O O O O O Si O Si O Si O Si Si O O Si O Si O O O O O Si O O Si O Si Si O O Si O O O O Si Si O O O Si O Si O O O O O O O O Si O Si Si O Hf O O Hf O Hf O O Hf O Hf O O O O O Hf Hf O O Hf O O O O Hf O O Hf O O O O O O O Hf Hf O O O O Hf O Hf O Hf Hf O O Hf Hf Hf O O Hf O O Hf O Hf O O O O Hf O Hf O O O O Ag Sr Ag O Sr O Sr Ag O Ag O Ag O Sr Ag O O Sr Sr O O", "tags": "011100011011011010010101011011011011110001000101111110110001100010011101221111111222212112211211212112111122122121222221122211212222211122112121111111111111111111111", "positions_angstrom": [[1.367, 3.552, 9.475], [0.47, 4.921, 11.664], [7.441, 5.445, 10.778], [4.933, 7.303, 13.155], [2.68, 0.043, 7.68], [1.785, 3.06, 7.979], [7.221, 2.867, 6.364], [4.117, 8.619, 15.119], [8.97, 10.236, 11.297], [1.906, 1.447, 7.912], [6.841, 8.498, 11.654], [3.43, 7.719, 13.882], [5.672, 4.278, 9.067], [0.588, 8.846, 14.529], [2.761, 6.334, 14.177], [3.459, 10.0, 9.026], [7.599, 5.505, 16.174], [0.466, 3.497, 7.054], [2.461, 7.602, 9.006], [1.543, 10.104, 13.894], [6.526, 1.433, 5.962], [9.974, 7.976, 13.701], [8.234, 2.994, 7.716], [7.42, 9.884, 11.028], [9.153, 5.465, 6.986], [6.418, 4.493, 15.718], [6.089, 1.212, 13.07], [6.089, 9.77, 7.196], [6.382, 0.478, 11.616], [4.306, 10.264, 15.06], [8.081, 5.749, 9.304], [10.473, 9.584, 11.323], [10.47, 2.315, 11.264], [5.876, 3.805, 6.577], [0.964, 0.06, 17.357], [10.17, 6.35, 13.872], [5.992, 6.178, 11.041], [1.037, 3.462, 11.09], [10.291, 7.312, 8.299], [7.688, 7.738, 7.774], [4.943, 3.433, 7.887], [9.287, 1.476, 16.465], [8.811, 6.591, 8.107], [9.366, 3.856, 6.834], [3.839, 0.305, 6.532], [4.149, 8.358, 11.1], [5.399, 0.698, 6.929], [2.51, 3.25, 11.784], [8.544, 6.073, 11.824], [6.41, 3.032, 16.35], [10.275, 8.185, 12.106], [9.769, 5.359, 12.635], [7.623, 3.573, 13.053], [5.242, 8.067, 8.986], [7.328, 3.922, 11.443], [0.779, 0.813, 14.842], [3.756, 8.474, 9.558], [8.5, 3.417, 5.444], [6.584, 8.789, 8.364], [3.06, 0.398, 14.192], [9.131, 4.069, 13.436], [1.533, 9.385, 7.383], [3.312, 3.668, 7.677], [7.314, 9.8, 9.413], [5.708, 0.069, 14.203], [0.505, 9.265, 9.776], [5.182, 1.82, 8.119], [0.401, 1.243, 16.399], [4.861, 2.175, 12.836], [5.506, 7.586, 11.678], [1.046, 8.33, 8.562], [0.972, 10.473, 12.298], [8.463, 9.579, 24.022], [4.965, 0.515, 25.549], [3.398, 6.375, 20.206], [1.559, 9.907, 19.19], [0.068, 8.157, 18.828], [4.851, 9.266, 18.177], [9.093, 6.528, 20.641], [5.116, 9.4, 22.009], [9.934, 1.143, 21.574], [10.21, 5.447, 23.74], [1.458, 4.328, 24.026], [3.213, 0.191, 23.737], [3.211, 5.438, 23.731], [2.26, 1.347, 19.398], [10.213, 0.196, 23.729], [4.397, 0.211, 16.59], [1.567, 3.138, 18.975], [6.713, 6.914, 25.122], [1.461, 0.513, 25.55], [5.163, 1.502, 21.425], [3.662, 8.233, 21.171], [1.458, 2.955, 25.5], [2.731, 3.306, 20.869], [6.565, 4.378, 13.986], [4.958, 2.957, 25.504], [9.53, 4.611, 20.34], [3.21, 2.913, 23.544], [1.524, 8.215, 20.788], [6.64, 10.101, 20.772], [8.46, 5.767, 25.556], [2.845, 8.465, 18.318], [0.981, 2.692, 17.012], [0.948, 5.039, 19.731], [8.627, 9.848, 21.952], [10.211, 8.17, 23.543], [6.712, 8.168, 23.539], [6.564, 2.982, 21.431], [10.212, 6.917, 25.128], [4.962, 5.765, 25.545], [1.097, 6.177, 17.178], [10.213, 2.92, 23.542], [10.437, 2.684, 20.344], [3.213, 6.912, 25.118], [3.212, 8.164, 23.535], [10.214, 1.663, 25.124], [6.714, 0.196, 23.732], [6.713, 1.661, 25.127], [3.133, 1.398, 21.413], [7.869, 8.795, 19.8], [8.463, 0.513, 25.55], [1.462, 9.578, 24.021], [3.212, 1.662, 25.128], [1.623, 6.828, 18.975], [7.812, 1.454, 20.782], [8.462, 8.209, 25.495], [4.152, 4.535, 20.186], [4.961, 8.206, 25.493], [8.464, 2.955, 25.497], [4.962, 4.324, 24.025], [6.713, 5.443, 23.734], [8.462, 4.33, 24.027], [1.361, 0.734, 22.073], [5.99, 0.228, 18.986], [5.056, 4.332, 21.972], [1.464, 8.207, 25.494], [4.963, 9.578, 24.021], [8.779, 4.366, 18.603], [9.591, 8.439, 20.685], [1.464, 5.766, 25.551], [3.292, 10.037, 20.402], [6.707, 2.916, 23.546], [8.325, 4.022, 21.863], [4.383, 2.396, 17.264], [9.893, 4.678, 16.314], [8.609, 10.348, 15.27], [5.249, 8.199, 19.867], [7.149, 6.642, 18.82], [6.098, 8.18, 17.255], [6.532, 7.464, 15.109], [4.178, 3.96, 10.543], [3.304, 3.98, 18.395], [8.922, 2.445, 9.807], [6.033, 3.912, 19.664], [10.414, 8.419, 16.656], [7.49, 1.989, 13.37], [7.628, 2.081, 18.191], [3.101, 5.836, 16.561], [5.013, 5.287, 15.728], [10.296, 10.402, 20.087], [3.245, 0.919, 11.578], [3.848, 4.239, 13.76], [2.556, 8.831, 13.117], [8.545, 8.457, 14.235]]}, "structure_after_r2SCAN": {"cell_angstrom": [10.5, 10.5, 31.0], "elements": "O O Si O Si Si Si O O O O Si O O O O O O O Si O Si O Si O Si Si O O Si O Si O O O O O Si O O Si O Si Si O O Si O O O O Si Si O O O Si O Si O O O O O O O O Si O Si Si O Hf O O Hf O Hf O O Hf O Hf O O O O O Hf Hf O O Hf O O O O Hf O O Hf O O O O O O O Hf Hf O O O O Hf O Hf O Hf Hf O O Hf Hf Hf O O Hf O O Hf O Hf O O O O Hf O Hf O O O O Ag Sr Ag O Sr O Sr Ag O Ag O Ag O Sr Ag O O Sr Sr O O", "tags": "011100011011011010010101011011011011110001000101111110110001100010011101221111111222212112211211212112111122122121222221122211212222211122112121111111111111111111111", "positions_angstrom": [[1.367, 3.552, 9.475], [0.47, 4.826, 11.626], [7.44, 5.387, 10.766], [4.967, 7.255, 13.128], [2.68, 0.043, 7.68], [1.785, 3.06, 7.979], [7.221, 2.867, 6.364], [4.137, 8.491, 15.112], [8.975, 10.17, 11.314], [1.906, 1.447, 7.912], [6.872, 8.411, 11.593], [3.46, 7.633, 13.85], [5.672, 4.278, 9.067], [0.638, 8.691, 14.504], [2.791, 6.236, 14.075], [3.459, 10.0, 9.026], [7.712, 5.332, 16.101], [0.466, 3.497, 7.054], [2.461, 7.602, 9.006], [1.563, 9.991, 13.92], [6.526, 1.433, 5.962], [10.014, 7.862, 13.657], [8.234, 2.994, 7.716], [7.428, 9.829, 11.032], [9.153, 5.465, 6.986], [6.503, 4.362, 15.648], [6.09, 1.122, 13.078], [6.089, 9.77, 7.196], [6.358, 0.386, 11.617], [4.34, 10.132, 15.09], [8.081, 5.749, 9.304], [10.483, 9.532, 11.34], [10.528, 2.187, 11.206], [5.876, 3.805, 6.577], [1.131, -0.164, 17.323], [10.208, 6.24, 13.825], [5.99, 6.116, 11.019], [1.059, 3.381, 11.078], [10.291, 7.312, 8.299], [7.688, 7.738, 7.774], [4.943, 3.433, 7.887], [9.354, 1.179, 16.578], [8.811, 6.591, 8.107], [9.366, 3.856, 6.834], [3.839, 0.305, 6.532], [4.164, 8.33, 11.09], [5.399, 0.698, 6.929], [2.527, 3.159, 11.768], [8.549, 5.988, 11.813], [6.454, 2.878, 16.209], [10.315, 8.1, 12.061], [9.774, 5.258, 12.608], [7.635, 3.474, 12.986], [5.242, 8.067, 8.986], [7.345, 3.84, 11.371], [0.779, 0.668, 14.853], [3.756, 8.474, 9.558], [8.5, 3.417, 5.444], [6.584, 8.789, 8.364], [3.076, 0.287, 14.265], [9.156, 3.935, 13.349], [1.533, 9.385, 7.383], [3.312, 3.668, 7.677], [7.314, 9.8, 9.413], [5.708, -0.03, 14.186], [0.505, 9.265, 9.776], [5.182, 1.82, 8.119], [0.471, 1.025, 16.448], [4.868, 2.098, 12.838], [5.521, 7.532, 11.655], [1.046, 8.33, 8.562], [0.975, 10.396, 12.332], [8.684, 9.3, 23.966], [5.186, 0.235, 25.493], [3.546, 6.115, 20.205], [1.751, 9.695, 19.173], [0.241, 7.935, 18.81], [5.017, 9.063, 18.198], [9.299, 6.305, 20.625], [5.343, 9.11, 21.945], [10.147, 0.925, 21.548], [10.431, 5.167, 23.684], [1.679, 4.048, 23.97], [3.434, -0.088, 23.682], [3.432, 5.159, 23.675], [2.47, 1.116, 19.359], [10.434, -0.083, 23.674], [4.503, 0.048, 16.616], [1.738, 2.903, 18.969], [6.933, 6.635, 25.066], [1.681, 0.234, 25.494], [5.398, 1.217, 21.432], [3.863, 7.979, 21.138], [1.679, 2.676, 25.444], [2.94, 3.063, 20.82], [6.596, 4.304, 13.903], [5.178, 2.677, 25.448], [9.696, 4.394, 20.293], [3.431, 2.633, 23.488], [1.722, 7.995, 20.749], [6.867, 9.92, 20.784], [8.68, 5.487, 25.5], [3.011, 8.239, 18.281], [1.035, 2.481, 17.031], [1.103, 4.805, 19.66], [8.825, 9.639, 21.912], [10.432, 7.89, 23.487], [6.932, 7.888, 23.483], [6.762, 2.74, 21.389], [10.433, 6.637, 25.072], [5.183, 5.486, 25.489], [1.24, 6.022, 17.15], [10.434, 2.641, 23.486], [10.64, 2.477, 20.329], [3.433, 6.632, 25.063], [3.433, 7.885, 23.479], [10.434, 1.384, 25.068], [6.934, -0.084, 23.676], [6.934, 1.382, 25.072], [3.358, 1.148, 21.381], [8.051, 8.571, 19.784], [8.684, 0.234, 25.494], [1.682, 9.299, 23.965], [3.433, 1.382, 25.072], [1.805, 6.609, 18.975], [8.026, 1.235, 20.724], [8.682, 7.929, 25.44], [4.342, 4.294, 20.138], [5.182, 7.927, 25.437], [8.685, 2.676, 25.442], [5.182, 4.044, 23.969], [6.934, 5.163, 23.678], [8.683, 4.051, 23.972], [1.584, 0.494, 22.009], [6.169, -0.005, 18.994], [5.262, 4.087, 21.909], [1.685, 7.927, 25.438], [5.184, 9.298, 23.966], [8.886, 4.186, 18.577], [9.775, 8.225, 20.664], [1.685, 5.486, 25.496], [3.523, 9.788, 20.349], [6.928, 2.637, 23.491], [8.516, 3.772, 21.806], [4.398, 2.226, 17.175], [10.005, 4.519, 16.401], [8.662, 10.081, 15.388], [5.402, 7.881, 19.781], [7.316, 6.481, 18.789], [6.273, 8.046, 17.198], [6.6, 7.307, 15.076], [4.226, 3.87, 10.589], [3.435, 3.816, 18.343], [8.952, 2.352, 9.797], [6.183, 3.603, 19.589], [10.557, 8.194, 16.646], [7.501, 1.897, 13.314], [7.62, 1.917, 18.142], [3.24, 5.736, 16.534], [5.12, 5.203, 15.679], [10.5, 10.174, 20.07], [3.239, 0.808, 11.672], [3.864, 4.125, 13.825], [2.605, 8.775, 13.092], [8.572, 8.34, 14.141]]}, "run_times": ["melt and quench of 2 cells with the learned potential PET-MAD, 64 runs (165 atoms): 2,866 to 7,043 s each on 4 vCPUs (AMD EPYC, Intel Xeon).", "r²SCAN relaxation, 124 runs (165 atoms): 115 to 1,288 s each on 16 vCPUs (AMD EPYC, Intel Xeon).", "HSE06 single point, 4 runs (165 atoms): 513 to 999 s each on 16 vCPUs (AMD EPYC, Intel Xeon)."]}